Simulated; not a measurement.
{"formula": "Sb2TeSe2", "space_group": "R3m", "property": "Pockels effect", "method": {"name": "r²SCAN perturbation theory for χ⁽²⁾, the Raman tensors and the Born charges, and r²SCAN+rVV10 finite displacements for the vibrations at Γ, in a clamped cell at 0 K and at low optical frequency", "program": "The DFT code, with our own scripts for combining those by Veithen, Gonze and Ghosez's formula", "known_error": "The error of these figures isn't known, since our tests against measurement counted no such run."}, "notes": ["If spin–orbit coupling, which this response leaves out, makes the real gap narrower than r²SCAN's is without it, the electrons' response is probably larger, and if it closes or inverts the gap these values don't hold.", "The remaining notes are on the crystal's structure and ground state.", "The ground state's two gaps alone don't show whether spin–orbit coupling has inverted the bands.", "Without spin–orbit coupling, a narrow gap in r²SCAN+rVV10 of a compound of Sb, Te, Hg or Tl can be too wide as well as too narrow.", "With spin–orbit coupling a gap in r²SCAN+rVV10 is usually too narrow, unless the bands are inverted, so it needn't be nearer the real one than the gap without."], "caution": "Some of these results are doubtful; see the notes after them.", "values": {"largest_r_pm_per_V": null, "largest_n3r_pm_per_V": null, "largest_n3r_over_the_permittivity_along_the_field_pm_per_V": null}, "structure": {"cell": {"a": 4.116, "c": 29.681}, "sites": [["Sb", "3a", 0, 0, 0], ["Sb", "3a", 0, 0, 0.2097], ["Te", "3a", 0, 0, 0.3928], ["Se", "3a", 0, 0, 0.6041], ["Se", "3a", 0, 0, 0.8258]], "relaxed_in": "r²SCAN+rVV10", "starting_structure": "a calculated one from the Materials Project"}, "ground_state": {"method": "r²SCAN+rVV10", "program": "dft", "energy_above_hull_meV_per_atom": 9, "magnetic_order": "none"}, "notes_on_the_results": {"notes": ["This run failed a check, so its figures are only in these notes, as calculated, and aren't given as values. In r²SCAN+rVV10 the least direct gap is only 0.55 eV, which is too small for us to rely on a response of third order. The program's own bound on the numerical error of its third-order response, in r²SCAN, stayed over a quarter of the largest entry on the meshes that were tried.", "The electrons' response keeps r²SCAN's own gap, which is about 0.6 eV on its k-mesh, though a mesh can miss the band edges. The cell is clamped, as above its acoustic resonances, so the part that a piezoelectric strain adds is left out.", "r in pm/V, with its electrons' and its ions' parts in brackets, and x along a and z along c: r₅₁ = −8.32 (−4.58, −3.74), r₃₃ = −8.10 (−3.20, −4.90), r₂₂ = −5.31 (−4.99, −0.32), r₁₃ = −2.33 (−2.52, +0.19), and symmetry gives the rest.", "The largest coefficient for any polarisation of the light and direction of the field is 12.3 pm/V, for light polarised at θ = 50° from z and φ = −30° from x, and a field at θ = 67° from z and φ = −30° from x. The clamped permittivity along that field is 157.", "Of that coefficient, taken as positive, the electrons give +7.94 pm/V and the ions +4.31. The ions' largest parts come from the vibrations at 45 cm⁻¹ (+2.81 pm/V, with its kinetic energy 72% on Sb and 22% on Te), 68 cm⁻¹ (+0.93 pm/V, with 54% on Se and 45% on Sb) and 77 cm⁻¹ (+0.62 pm/V, with 43% on Sb, 31% on Te and 26% on Se).", "The electrons' refractive index n at low frequency is 5.502 for light polarised across c and 4.076 along it. A field E changes the refractive index n by −n³rE/2.", "The product n³r reaches 1529 pm/V, for light polarised at θ = 67° from z and φ = −30° from x, and a field at θ = 73° from z and φ = −30° from x. There n is 5.187 and r is 11.0 pm/V, of which the electrons give +7.96 pm/V and the ions +3.00. The ions' largest part comes from the vibration at 45 cm⁻¹ (+3.30 pm/V, with its kinetic energy 72% on Sb and 22% on Te).", "The ratio of n³r to the clamped permittivity along the field reaches 28.3 pm/V, for light polarised at θ = 53° from z and φ = −30° from x, and a field at θ = 8° from z and φ = −30° from x. There n is 4.820, the clamped permittivity is 23.4, and r is 5.93 pm/V, of which the electrons give +3.75 pm/V and the ions +2.18. The ions' largest parts come from the vibrations at 77 cm⁻¹ (+1.45 pm/V, with its kinetic energy 43% on Sb, 31% on Te and 26% on Se) and 45 cm⁻¹ (+0.42 pm/V, with 72% on Sb and 22% on Te).", "The k-points, the basis and the real-space grids leave an error of up to about 156% of the largest entry of χ⁽²⁾ or of the Raman tensors. That is the program's own bound, whose part from the k-points was 2 to 25 times the true error in our tests.", "The remaining notes are on the crystal's structure and ground state.", "Learned potentials relaxed some other structures of this formula and put them higher, and DFT didn't calculate them, so one may still be lower."]}, "run_times": {"this_property": ["r²SCAN DFPT Raman tensors and χ⁽²⁾ with their ground state, 2 runs (5 atoms, 16×16×16 k-mesh for the field's response in a reduced basis): 60 min (6×6×6 k-mesh) and 1.7 h (8×8×8 k-mesh) on 32 vCPUs.", "r²SCAN+rVV10 finite-difference Γ-point phonons with their ground state (5 atoms, 338 k-points): 3.0 min on 16 vCPUs (Intel Xeon).", "r²SCAN DFPT permittivity and Born charges with their ground state (5 atoms, 338 k-points, 2,704-point k-mesh for the field's response in a reduced basis): 11 min on 16 vCPUs (AMD EPYC).", "Together these used 90 vCPU-hours."]}}